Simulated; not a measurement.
{"formula": "BaDy2O4", "space_group": "Pnma", "property": "dielectric response", "method": {"name": "r²SCAN perturbation theory, at 0 K", "program": "our DFT code", "known_error": "In our tests against measurements, in r²SCAN, electronic permittivities of main-group and closed-shell compounds were typically 4% too high (65 crystals), and static ones under 20 were 4% off (85, mostly measured at room temperature); in oxides with 4f in the core, three electronic ones were within 7% and four static ones under 30 were 1 to 22% off."}, "notes": ["The indices and the reflectance, at normal incidence, hold well below the gap and above the vibrations, and the polarisability is by Clausius and Mossotti's relation. A single permittivity is a mean over directions, and the single index and the reflectance follow from the mean electronic permittivity. The principal indices are listed lowest first, and the birefringence is their spread.", "Tensors have x along a and y in the plane of a and b, and a Born tensor is that of the atom at its site's listed position, with a row for each direction of the field. An element's sites are numbered in the structure's order.", "The listed frequencies are harmonic, at Γ and transverse, with each degenerate set given once. Stability away from Γ wasn't calculated.", "The remaining notes are on the crystal's structure and ground state.", "Dy is calculated as trivalent, with its 4f electrons held in the core, so their moment and levels are left out. Its PAW file is pslibrary's, regenerated with an added f projector that was set by agreement with VASP.", "The gap in r²SCAN is usually too narrow, but the 4f levels that are left out, above all Pr's and Tb's, can really lie inside a wide gap, and make the real one narrower still."], "caution": "The crystal's structure or ground state is in some doubt; see the notes after the results.", "values": {"static_permittivity": 18.2, "electronic_permittivity": 4.05, "ionic_permittivity": 14.2, "refractive_index": 2.01, "principal_refractive_indices": [2.0, 2.006, 2.031], "birefringence": 0.032, "reflectance_below_the_gap": 0.113, "electronic_polarisability_Å3_per_formula_unit": 13.1, "static_permittivity_tensor": [[17.7, 0, 0], [0, 19.4, 0], [0, 0, 17.6]], "electronic_permittivity_tensor": [[4.0, 0, 0], [0, 4.13, 0], [0, 0, 4.03]], "born_charges_e": [{"site": "Ba", "mean": 2.68, "tensor": [[2.9, 0, 0.1], [0, 2.55, 0], [0.08, 0, 2.58]]}, {"site": "Dy1", "mean": 3.85, "tensor": [[3.54, 0, -0.14], [0, 4.03, 0], [-0.14, 0, 3.99]]}, {"site": "Dy2", "mean": 3.8, "tensor": [[3.62, 0, -0.22], [0, 4.17, 0], [-0.15, 0, 3.6]]}, {"site": "O1", "mean": -2.6, "tensor": [[-2.51, 0, -0.13], [0, -2.76, 0], [0.02, 0, -2.52]]}, {"site": "O2", "mean": -2.58, "tensor": [[-2.95, 0, -0.09], [0, -2.7, 0], [-0.08, 0, -2.09]]}, {"site": "O3", "mean": -2.58, "tensor": [[-2.43, 0, 0.11], [0, -2.75, 0], [0.11, 0, -2.56]]}, {"site": "O4", "mean": -2.57, "tensor": [[-2.17, 0, 0.29], [0, -2.54, 0], [0.42, 0, -3.01]]}], "infrared_active_frequencies_cm-1": [67, 68, 73, 76, 86, 97, 119, 123, 139, 147, 169, 174, 210, 230, 242, 247, 259, 277, 277, 283, 326, 342, 358, 376, 383, 418, 457, 465, 537, 538, 569, 572], "permittivity_that_each_adds": [0.05, 0.0, 0.0, 0.19, 0.02, 0.0, 0.07, 0.57, 0.39, 0.94, 0.01, 0.03, 0.06, 0.66, 0.15, 4.95, 3.08, 2.36, 0.01, 0.02, 0.01, 0.0, 0.0, 0.36, 0.05, 0.14, 0.01, 0.01, 0.0, 0.0, 0.0, 0.01], "other_optical_frequencies_cm-1": [50, 62, 66, 68, 68, 76, 78, 84, 91, 91, 94, 100, 101, 113, 128, 152, 159, 166, 170, 183, 185, 209, 234, 261, 269, 270, 285, 293, 309, 317, 321, 322, 329, 340, 355, 371, 372, 378, 384, 386, 387, 408, 424, 428, 475, 479, 542, 574, 578], "highest_polar_longitudinal_frequency_cm-1": 580}, "structure": {"cell": {"a": 10.405, "b": 3.453, "c": 12.108}, "sites": [["Ba", "4c", 0.2471, 0.25, 0.149], ["Dy", "4c", 0.0742, 0.25, 0.389], ["Dy", "4c", 0.0777, 0.25, 0.8908], ["O", "4c", 0.0704, 0.25, 0.5744], ["O", "4c", 0.2902, 0.25, 0.8408], ["O", "4c", 0.3841, 0.25, 0.5181], ["O", "4c", 0.4817, 0.25, 0.2828]], "relaxed_in": "r²SCAN", "starting_structure": "a calculated one from the Materials Project"}, "ground_state": {"method": "r²SCAN", "program": "our DFT code", "energy_above_hull_meV_per_atom": 0, "magnetic_order_without_4f_moments": "none"}, "notes_on_the_results": {"notes": ["Of the 14.2 that the ions add to the mean permittivity, 4.95 comes from the vibration at 247 cm⁻¹ (kinetic energy 88% O and 11% Dy), 3.08 from that at 259 cm⁻¹ (82% O and 18% Dy) and 2.36 from that at 277 cm⁻¹ (90% O and 10% Dy). The lowest vibration that adds 0.1 or more is at 76 cm⁻¹ (77% Dy and 14% O), and adds 0.19. The polar vibrations' mean frequency, weighted by what each adds and taken over inverse squares, is 209 cm⁻¹.", "The lowest optical vibration's kinetic energy is 57% Dy and 37% Ba, and the highest one's 98% O.", "The structure's symmetry forbids piezoelectricity.", "The remaining notes are on the crystal's structure and ground state.", "Learned potentials relaxed some other structures of this formula and put them higher, and DFT didn't calculate them, so one may still be lower."]}, "run_times": {"this_property": ["Our DFT code, r²SCAN DFPT Γ-point phonons, permittivity and Born charges with their ground state (28 atoms, 24 k-points, 24-point k-mesh for the field's response in a reduced basis): 11 min on 16 vCPUs (AMD EPYC)."]}}